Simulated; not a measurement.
{"formula": "NbVMo", "space_group": "I4mm", "property": "optical response and colour of a metal", "method": {"name": "r²SCAN", "program": "dft", "known_error": "In our tests on 21 metals, its reflectance near 633 nm missed the measured one by 4 percentage points in the median, but by 19 to 28 in copper, TiN and AuAl₂, and in an earlier test by 38 in VN."}, "notes": ["The spectrum is that of independent particles, without local fields or spin–orbit coupling. The free electrons' damping isn't calculated, but taken as 0.1 eV. The transitions between bands are smeared by 0.1 eV, and their lifetimes, which would smooth peaks and dips, are left out.", "A reflectance is a flat surface's at normal incidence, and the colour is that of its mirror reflection in daylight. They and ε are means over polarisations. The film is free-standing and has that mean ε, and the sunlight is AM1.5G. The sphere is far smaller than the wavelength, and a value for a range is a mean over photon energy.", "The lowest plasmon is taken as the first energy at which ε₁ rises through zero with an ε₂ under 2, or under 5 if that zero is sharp. The strongest peak of energy loss can lie far higher. Over 8 eV ε₁ often grazes zero, so the plasmon can be many eV wide, and another zero could have counted. Its energy hasn't been tested against measurement."], "caution": "The crystal's structure or ground state is in some doubt; see the notes after the results.", "values": {"unscreened_plasma_energy_of_free_electrons_eV": 6.46, "least_unscreened_plasma_energy_over_polarisations_eV": 5.4, "polarisation_of_plasmon_and_onset": "across c", "lowest_plasmon_eV": 11.26, "interband_onset_eV": null, "reflectance_percent": {"450 nm": 59, "550 nm": 61, "633 nm": 62, "650 nm": 62}, "permittivity_at_633_nm": {"ε1": -3.6, "ε2": 31}, "interband_ε2": {"0.5 eV": 86, "0.75 eV": 57, "1 eV": 58, "1.25 eV": 36, "1.5 eV": 31, "2 eV": 30, "3 eV": 21, "5 eV": 17}, "plasmonic_quality_−ε1/ε2_at_633_nm": 0.12, "colour_CIELAB": {"L*": 83, "a*": -1, "b*": 2, "C*": 2}, "sunlight_absorbed_by_an_opaque_piece_percent": 32, "daylight_through_a_10_nm_film_percent": 14, "width_of_hyperbolic_range_eV": 0.0, "absorption_of_a_small_sphere_in_water_um2_per_um3": {"400 to 700 nm": 10, "700 to 1350 nm": 3.6}, "mean_interband_ε2_from_800_to_2500_nm": 50}, "structure": {"cell": {"a": 3.133, "c": 9.517}, "sites": [["Nb", "2a", 0, 0, 0], ["V", "2a", 0, 0, 0.3245], ["Mo", "2a", 0, 0, 0.6728]], "relaxed_in": "r²SCAN", "starting_structure": "a calculated one from the Alexandria database"}, "ground_state": {"method": "r²SCAN", "program": "dft", "energy_above_hull_meV_per_atom": 51, "magnetic_order": "none"}, "notes_on_the_results": {"notes": ["The free electrons' plasma energy is 6.46 eV (6.9 across c and 5.4 along c). The plasmon is given for light polarised across c, where the crystal conducts best. That polarisation's ε₁ first rises through zero at 3.52 eV, but with an ε₂ of 18 that is too damped to count as a plasmon. The lowest zero that is sharp, or has little loss, is the plasmon at 11.26 eV.", "For light polarised across c, the ε₂ of the transitions between bands is already over 1 at 0.3 eV, the lowest energy that is looked at, so no onset is given. A clear window, in which it stays under 1 just above the plasmon, is looked for only where the plasmon lies under 5 eV.", "The absorption of a small sphere of it in water has no strong, clear peak between 0.5 and 5 eV, but rises to 26 μm² per μm³ by 5 eV. The sphere's plasmon needs ε₁ near −3.5 and a small ε₂.", "From 3.52 eV to 3.69 eV, ε₁ is negative for one polarisation and positive for another. But to count as hyperbolic it has to be larger in size than ε₂ in both, and no such range is 0.05 eV wide. Within that stretch it comes nearest at 3.60 eV, where ε is 0.88 + 19i across c and −2.4 + 18i along c.", "The remaining notes are on the crystal's structure and ground state.", "Another structure of this formula, one built by analogy with a form of NbVCr, in space group Imma, lies 13 meV per atom below the crystal."]}, "run_times": {"this_property": ["r²SCAN single point with independent-particle optics (3 atoms, 1,200 k-points, 300-point k-mesh for the optics, 51 bands, k·p interpolation between the k-points): 27 s on 4 vCPUs (AMD EPYC)."]}}